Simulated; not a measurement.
{"formula": "TaRhPd", "space_group": "I4mm", "property": "relaxed structure and formation energy", "method": {"name": "r²SCAN", "program": "dft", "known_error": "On alloys and other crystals with few anions or none in our tests, it missed measured formation enthalpies by 0.05 eV per atom and volumes by 1.5% on average. Its competing phases and elements may have used any of our builds. Put on one zero, their energies agreed within 0.13 meV per atom in nine of ten, but about one magnetic run in fifty ended in another state."}, "notes": ["A learned potential took the relaxation's first steps, and DFT finished it. No distortion of lower symmetry was looked for, except any that an order of spins or orbitals brings, so the crystal may be unstable against one.", "The values with spin–orbit coupling rest on a further run, with no atom moved. All the others leave it out.", "The hull is built from a list of measured and predicted phases of these elements, in the same method. Most of those were relaxed by a learned potential and then loosely by DFT, which in a few left the potential's cell as it was.", "In our tests the cohesive energies of 22 transition metals missed by 0.4 eV per atom on average, and a compound carries its elements' errors in proportion.", "The states at the Fermi level are averaged over about 0.1 eV.", "The formation energy is relative to bcc Ta, fcc Rh and fcc Pd (ferromagnetic in r²SCAN, unlike the real metal; the moments lower that metal by about 10 meV per Pd atom).", "Our list of phases has no other structure of this formula, so none was compared."], "structure": {"cell": {"a": 3.281, "c": 8.674}, "sites": [["Ta", "2a", 0, 0, 0], ["Rh", "2a", 0, 0, 0.352], ["Pd", "2a", 0, 0, 0.6683]], "relaxed_in": "r²SCAN", "before_relaxation": {"source": "a calculated one from the Alexandria database", "space_group": "I4mm", "cell": {"a": 3.307, "c": 8.749}, "sites": [["Ta", "2a", 0, 0, 0], ["Rh", "2a", 0, 0, 0.3525], ["Pd", "2a", 0, 0, 0.6683]]}}, "values": {"formation_energy_eV_per_atom": -0.487, "energy_above_hull_meV_per_atom": 57, "cohesive_energy_eV_per_atom": 6.32, "band_gap_eV": 0.0, "states_at_fermi_level_per_eV_per_atom": 0.53, "unenhanced_sommerfeld_coefficient_mJ_per_K2_per_mol_of_atoms": 1.25, "density_g_per_cm3": 13.89, "volume_Å3_per_atom": 15.56, "magnetic_order": "none", "formation_energy_with_spin_orbit_eV_per_atom": -0.491, "band_gap_with_spin_orbit_eV": 0.0, "states_at_fermi_level_with_spin_orbit_per_eV_per_atom": 0.5, "dimensions_of_bonding": 3, "is_polar": true, "nearest_neighbours_Å": {"Ta–Rh": 2.65, "Ta–Pd": 2.74}, "neighbours": {"Ta": "5 Rh (4 at 2.65 and 1 at 3.05 Å), 5 Pd (4 at 2.74 and 1 at 2.88 Å) and 4 Ta at 3.28 Å", "Rh": "5 Ta (4 at 2.65 and 1 at 3.05 Å) and 5 Pd (1 at 2.74 and 4 at 2.81 Å)", "Pd": "5 Ta (4 at 2.74 and 1 at 2.88 Å), 5 Rh (1 at 2.74 and 4 at 2.81 Å) and 4 Pd at 3.28 Å"}, "shortest_distances_of_other_pairs_Å": {"Rh–Rh": 3.28}, "lowest_mixture_of_other_formulas": [{"formula": "TaPd2", "space_group": "Immm", "share_of_atoms": 0.5, "formation_energy_eV_per_atom": -0.456, "structure_is_from": "the Materials Project"}, {"formula": "TaRh2", "space_group": "I4_1/amd", "share_of_atoms": 0.5, "formation_energy_eV_per_atom": -0.633, "structure_is_from": "our own calculations"}], "energy_above_that_mixture_meV_per_atom": 57}, "notes_on_the_results": {"notes": ["No lower state came from starting with parallel or opposed spins."]}, "run_times": {"relaxation_and_ground_state": ["The learned potential PET-MAD, first guess at the structure, which DFT may not use (3 atoms): 8 s on 4 vCPUs (AMD EPYC).", "r²SCAN single point, 9 runs: from 8 s (3 atoms, 784 k-points, light settings) to 42 s (6 atoms, 400 k-points, spin-polarised, light settings) on 4 vCPUs (Intel Xeon), summing to 2.8 min.", "r²SCAN relaxation (3 atoms, 864 k-points, 6 steps): 17 s on 4 vCPUs (Intel Xeon).", "r²SCAN relaxation (3 atoms, 4,608 k-points, 5 steps): 6 s on 16 vCPUs (AMD EPYC).", "r²SCAN single point with band energies (3 atoms, 864 k-points, bands at 387 k-points): 20 s on 4 vCPUs (Intel Xeon).", "r²SCAN single point with density of states (3 atoms, 3,087 k-points): 17 s on 4 vCPUs (Intel Xeon).", "r²SCAN+SOC single point with density of states (3 atoms, 3,087 k-points): 21 s on 16 vCPUs (Intel Xeon).", "Together these used 22 vCPU-minutes."]}}